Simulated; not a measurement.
{"formula": "Ba3GaS4Br", "space_group": "Pnma", "property": "orbital make-up of the electronic states", "method": {"name": "r²SCAN+rVV10, with Löwdin's projections of the states", "program": "our DFT code", "known_error": "In our tests on 61 crystals, our DFT code and VASP agreed within 0.05 eV on a centre and 1 point on a share nine times in ten, but another choice of orbitals often changes a share by 10 to 60% of itself, and typically moves a centre by 0.1 eV, or by 0.3 for an early metal's d and 0.7 for a metal's p."}, "notes": ["Our DFT code projects the states on free atoms' orbitals, made orthogonal by Löwdin's method, and our own script averages over energy, so counts and shares are approximate.", "A shell's centre is the mean energy of the middle 80% of its filled states, over all its element's atoms, and its marks are the means around their 10% and 90% points. Its count includes its share of the bonds, so a formally empty shell has one too.", "Energies are from the valence-band top, and states are counted down to −17 eV. A shell may have gaps between its marks, so its centre is a mean and needn't be a level. Weight in a distant band can pull a mark far out, and the centre too.", "The shares of the highest filled and the lowest empty state are means over any states that are degenerate with them. Those within 0.3 eV can differ, since a flatter band nearby can outweigh that state.", "The rest of the states lies in shells that aren't named, such as most elements' outer s, or in no orbital, as between the atoms. Most metals' empty p shells aren't projected on, so their neighbours' counts and shares take in part of that weight.", "The empty d shell of Ba is projected on for the shares, and not for the counts.", "The d shell of Ba is wide enough to take in part of the neighbours' states, so its weight in the filled states can be too high.", "These states are calculated without spin–orbit coupling, which would split Ba 5p and Br 4p.", "The remaining notes are on the crystal's structure and ground state.", "The gap in r²SCAN+rVV10 is typically 20 to 30% too narrow, by our tests."], "values": {"filled_shells": {"Ba 5p": {"electrons_per_atom": 6.0, "centre_eV": -12.02, "lower_mark_eV": -12.6, "upper_mark_eV": -10.9}, "Ga 4s": {"electrons_per_atom": 0.9, "centre_eV": -7.58, "lower_mark_eV": -13.1, "upper_mark_eV": -4.9}, "Ga 4p": {"electrons_per_atom": 1.9, "centre_eV": null, "lower_mark_eV": null, "upper_mark_eV": -2.1}, "S 3p": {"electrons_per_atom": 5.2, "centre_eV": -1.33, "lower_mark_eV": -3.5, "upper_mark_eV": -0.3}, "Br 4p": {"electrons_per_atom": 5.8, "centre_eV": -2.81, "lower_mark_eV": -3.2, "upper_mark_eV": -1.8}}, "shares_within_0.3_eV_of_the_valence_band_top_percent": {"S 3p": 90, "Ba 5d": 4, "Br 4p": 2, "the rest": 3}, "shares_within_0.3_eV_of_the_conduction_band_bottom_percent": {"Ba 5d": 76, "S 3p": 5, "Ga 4s": 4, "Ga 4p": 1, "the rest": 14}, "shares_of_the_highest_filled_state_percent": {"S 3p": 90, "Br 4p": 4, "Ba 5d": 3, "the rest": 3}, "shares_of_the_lowest_empty_state_percent": {"Ba 5d": 79, "S 3p": 2, "Ga 4s": 2, "the rest": 16}}, "structure": {"cell": {"a": 12.38, "b": 9.638, "c": 8.455}, "sites": [["Ba", "4c", 0.0244, 0.25, 0.0845], ["Ba", "8d", 0.164, 0.0198, 0.5864], ["Ga", "4c", 0.3936, 0.25, 0.8093], ["S", "4c", 0.2136, 0.25, 0.8593], ["S", "4c", 0.4925, 0.25, 0.0355], ["S", "8d", 0.0724, 0.549, 0.1869], ["Br", "4c", 0.267, 0.25, 0.3293]], "relaxed_in": "r²SCAN+rVV10", "starting_structure": "a measured one from the Crystallography Open Database"}, "ground_state": {"method": "r²SCAN+rVV10", "program": "our DFT code", "energy_above_hull_meV_per_atom": 0, "magnetic_order": "none"}, "notes_on_the_results": {"notes": ["Part of Ga 4p lies far down, among the s bands, which pull its lower mark down to −12.4 eV, and can pull its centre too, which comes out at −6.02 eV, so neither is given as a value.", "The highest energy at which Ba 5p holds most of the states is −11.09 eV, and the next band begins 0.05 eV above that."]}, "run_times": {"this_property": ["Our DFT code, r²SCAN+rVV10 single point with density of states, 2 runs (36 atoms, 3×3×3 k-mesh, 210-point k-mesh for the density of states): 2.1 min each on 16 vCPUs (AMD EPYC).", "Of these, the runs added for the analysis of the shells (methods run: r²SCAN+rVV10) used 34 vCPU-minutes.", "Of these, the runs added for the analysis of the band edges (methods run: r²SCAN+rVV10) used 34 vCPU-minutes.", "A calculation may also rest on runs that weren't added for it."]}}